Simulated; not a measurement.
{"formula": "UAl", "space_group": "Pmma", "property": "optical response and colour of a metal", "method": {"name": "r²SCAN", "program": "dft", "known_error": "In our tests on 21 metals, its reflectance near 633 nm missed the measured one by 4 percentage points in the median, but by 19 to 28 in copper, TiN and AuAl₂, and in an earlier test by 38 in VN."}, "notes": ["The spectrum is that of independent particles, without local fields or spin–orbit coupling. The free electrons' damping isn't calculated, but taken as 0.1 eV. The transitions between bands are smeared by 0.1 eV, and their lifetimes, which would smooth peaks and dips, are left out.", "A reflectance is a flat surface's at normal incidence, and the colour is that of its mirror reflection in daylight. They and ε are means over polarisations. The film is free-standing and has that mean ε, and the sunlight is AM1.5G. The sphere is far smaller than the wavelength, and a value for a range is a mean over photon energy.", "These are the figures of the magnetic order that is given, and can change much with that order. The plasma energy and colour can be far off if the moments are false. Correlation, which makes the electrons of a narrow f band heavier, is left out, so the real plasma energies are probably lower. r²SCAN misplaces the f levels of uranium, so the transitions from or to them are unreliable.", "The lowest plasmon is taken as the first energy at which ε₁ rises through zero with an ε₂ under 2, or under 5 if that zero is sharp. The strongest peak of energy loss can lie far higher. Over 8 eV ε₁ often grazes zero, so the plasmon can be many eV wide, and another zero could have counted. Its energy hasn't been tested against measurement.", "The remaining notes are on the crystal's structure and ground state.", "A partly filled 5f shell has several states in r²SCAN, and a calculation can end in one that is up to 0.1 eV per atom above the lowest, with another gap and another ranking of the magnetic orders. In our tests, r²SCAN's volumes for metals with moments on uranium ran from 4% too small to 7% too large.", "DFT can miss strong correlation in the 5f bands of uranium, so the real states at the Fermi level may be quite different."], "caution": "The crystal's structure or ground state is in some doubt; see the notes after the results.", "structure": {"cell": {"a": 4.69, "b": 2.804, "c": 5.604}, "sites": [["U", "2e", 0.25, 0, 0.1077], ["Al", "2f", 0.25, 0.5, 0.6178]], "relaxed_in": "r²SCAN", "starting_structure": "a calculated one from the Alexandria database"}, "values": {"unscreened_plasma_energy_of_free_electrons_eV": 3.41, "least_unscreened_plasma_energy_over_polarisations_eV": 3.02, "polarisation_of_plasmon_and_onset": "along b", "lowest_plasmon_eV": 15.2, "interband_onset_eV": null, "reflectance_percent": {"450 nm": 65, "550 nm": 64, "633 nm": 64, "650 nm": 63}, "permittivity_at_633_nm": {"ε1": -0.45, "ε2": 39}, "interband_ε2": {"0.5 eV": 122, "0.75 eV": 74, "1 eV": 64, "1.25 eV": 50, "1.5 eV": 43, "2 eV": 39, "3 eV": 21, "5 eV": 11}, "plasmonic_quality_−ε1/ε2_at_633_nm": 0.01, "colour_CIELAB": {"L*": 84, "a*": 0, "b*": -1, "C*": 1}, "sunlight_absorbed_by_an_opaque_piece_percent": 34, "daylight_through_a_10_nm_film_percent": 11, "width_of_hyperbolic_range_eV": 0.0, "absorption_of_a_small_sphere_in_water_um2_per_um3": {"400 to 700 nm": 8.9, "700 to 1350 nm": 3.1}, "mean_interband_ε2_from_800_to_2500_nm": 66}, "ground_state": {"method": "r²SCAN", "program": "dft", "energy_above_hull_meV_per_atom": 7, "magnetic_order": "antiferromagnetic"}, "notes_on_the_results": {"notes": ["The free electrons' plasma energy is 3.41 eV (3.2 along a, 3.9 along b and 3.0 along c). The plasmon is given for light polarised along b, where the crystal conducts best. That polarisation's ε₁ first rises through zero at 1.68 eV, but with an ε₂ of 38 that is too damped to count as a plasmon. The lowest zero that is sharp, or has little loss, is the plasmon at 15.20 eV.", "For light polarised along b, the ε₂ of the transitions between bands is already over 1 at 0.3 eV, the lowest energy that is looked at, so no onset is given. A clear window, in which it stays under 1 just above the plasmon, is looked for only where the plasmon lies under 5 eV.", "At 633 nm, by axis, ε is 1.1 + 41i along a, −2.8 + 48i along b and 0.36 + 29i along c. Depending on the polarisation, it reflects 64% along a, 68% along b and 60% along c, a contrast of 8 points.", "The absorption of a small sphere of it in water has no strong, clear peak between 0.5 and 5 eV, but rises to 46 μm² per μm³ by 5 eV. The sphere's plasmon needs ε₁ near −3.5 and a small ε₂.", "From 0.3 eV, the lowest energy that is looked at, to 1.78 eV, ε₁ is negative for one polarisation and positive for another, and that is the widest of several such stretches. But to count as hyperbolic it has to be larger in size than ε₂ in both, and no such range is 0.05 eV wide. Within that stretch it comes nearest at 0.83 eV, where ε is 18 + 70i along a, −20 + 80i along b and 3.7 + 57i along c.", "The remaining notes are on the crystal's structure and ground state.", "The ground state's moments on uranium are the spins alone, without the orbital moments that spin–orbit coupling brings. The real moments on uranium, and their order, may be quite different, and in many such metals they vanish.", "Only some starts reach its moments, and DFT often gives such a metal moments that the real one lacks, so this one's may not be real."]}, "run_times": {"this_property": ["r²SCAN single point with independent-particle optics (4 atoms, 2,720 k-points, 47 empty bands, k·p interpolation between the k-points, spin-polarised): 9.8 min on 16 vCPUs (Intel Xeon)."]}}